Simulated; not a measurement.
{"formula": "CuHg2AlTe4", "space_group": "Pmn2_1", "property": "effective masses", "method": {"name": "r²SCAN+rVV10 without spin–orbit coupling or phonons, as the bare bands' conductivity masses, averaged over each edge's carriers at 300 K", "program": "The DFT code and BoltzTraP2 26.3.1", "known_error": "In our tests against HSE06 with spin–orbit coupling, r²SCAN's mean masses were 8% off for the electrons of 12 semiconductors and 13% off for the holes of nine, which were mostly too light."}, "notes": ["A carrier's mass is the harmonic mean over directions.", "The distance to the next band is the least at one k-point, among the states within 0.1 eV of the edge.", "Spin–orbit coupling on its heavy atoms can change the masses markedly.", "The remaining notes are on the crystal's structure and ground state.", "The ground state's two gaps alone don't show whether spin–orbit coupling has inverted the bands.", "r²SCAN+rVV10 puts Cu's and Ag's filled d levels too high, so such a compound's gap is typically 0.6 to 1.1 eV too narrow, and can close.", "With spin–orbit coupling a gap in r²SCAN+rVV10 is usually too narrow, unless the bands are inverted, so it needn't be nearer the real one than the gap without."], "values": {"electron_mass_mₑ": 0.069, "electron_masses_by_direction_mₑ": {"along c": 0.062, "along a": 0.073, "along b": 0.074}, "electron_density_of_states_mass_mₑ": 0.063, "effective_density_of_conduction_states_at_300_K_per_cm3": 3.9e+17, "conduction_bottom_at": "Γ", "distance_to_the_next_conduction_band_eV": 0.38, "hole_mass_mₑ": 0.73, "hole_masses_by_direction_mₑ": {"along a": 0.52, "along b": 0.8, "along c": 1.1}, "hole_density_of_states_mass_mₑ": 0.9, "effective_density_of_valence_states_at_300_K_per_cm3": 2.1e+19, "valence_top_at": "Γ", "distance_to_the_next_valence_band_eV": 0.01}, "structure": {"cell": {"a": 8.759, "b": 7.67, "c": 7.291}, "sites": [["Cu", "2a", 0, 0.1573, 0], ["Hg", "4b", 0.2474, 0.3284, 0.4914], ["Al", "2a", 0, 0.8327, 0.4997], ["Te", "2a", 0, 0.1449, 0.6473], ["Te", "2a", 0, 0.8521, 0.1395], ["Te", "4b", 0.2441, 0.3189, 0.1048]], "relaxed_in": "r²SCAN+rVV10", "starting_structure": "a calculated one from the Alexandria database"}, "ground_state": {"method": "r²SCAN+rVV10", "program": "dft", "energy_above_hull_meV_per_atom": 7, "magnetic_order": "none"}, "run_times": {"this_property": ["r²SCAN+rVV10 single point with band energies, 6 runs (16 atoms, 48 k-points): from 62 s (bands at 30 k-points) to 4.0 min (bands at 320 k-points) on 16 vCPUs, summing to 16 min.", "r²SCAN+rVV10 single point with band energies (16 atoms, 48 k-points, bands at 1 k-point): 2.0 min on 4 vCPUs (Intel Xeon).", "BoltzTraP2, band interpolation and Boltzmann transport (16 atoms, 6 bands, 380 irreducible k-points): 7 s on 4 vCPUs (AMD EPYC).", "Together these used 4.3 vCPU-hours."]}}